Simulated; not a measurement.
{"formula": "Pb2MnTeO6", "space_group": "Fm-3m", "property": "band gap and magnetic moments under pressure", "method": {"name": "r²SCAN+U (U = 1.7 eV on Mn), from cells of slightly less and more volume with the shape and atoms relaxed, at 0 K", "program": "dft", "known_error": "In our tests of r²SCAN on nine mostly stiff crystals without moments, the gap's dE/d ln V was on average 1.0 eV from the measured one and its dE/dP 7 meV per GPa, though a soft crystal's error per GPa can be many times that, and those tests say nothing of a magnet's slopes."}, "notes": ["The slopes leave out spin–orbit coupling, which can change them.", "The remaining notes are on the crystal's structure and ground state.", "In our tests on oxides, the gap in r²SCAN with a U missed measured ones by 0.5 eV on average, and was about as often too wide as too narrow.", "With spin–orbit coupling a gap in r²SCAN+U is usually too narrow, so it needn't be nearer the real one than the gap without.", "r²SCAN+U can choose the wrong magnetic order, or give one to a crystal that really has none."], "caution": "Some of these results are doubtful; see the notes after them.", "structure": {"cell": {"a": 8.099}, "sites": [["Pb", "8c", 0.25, 0.25, 0.25], ["Mn", "4a", 0, 0, 0], ["Te", "4b", 0.5, 0.5, 0.5], ["O", "24e", 0.262, 0, 0]], "relaxed_in": "r²SCAN+U (U = 1.7 eV on Mn)", "starting_structure": "a calculated one from the Open Quantum Materials Database"}, "values": {"gap_slope_with_pressure_meV_per_GPa": -14.9, "gap_slope_with_log_volume_eV": 2.08, "least_direct_gap_slope_with_log_volume_eV": 2.08, "log_moment_slope_with_log_volume": 0.09, "hydrostatic_bulk_modulus_GPa": 140}, "ground_state": {"method": "r²SCAN+U", "program": "dft", "energy_above_hull_meV_per_atom": 27, "band_gap_eV": 1.64, "band_gap_with_spin_orbit_eV": 1.42, "magnetic_order": "antiferromagnetic"}, "notes_on_the_results": {"notes": ["With 2% less and more volume (steps of 0.02 in ln V), and the shape and atoms relaxed, in the same magnetic order, the pressure changes by +2.93 and −2.66 GPa, which is a bulk modulus of 140 GPa.", "The r²SCAN+U gap changes by −40 meV when squeezed and by +43 meV when stretched, so dE/d ln V is 2.08 eV and dE/dP is −14.9 meV per GPa.", "The gap stays direct, so the least direct gap has nearly the same slope.", "The integral of the spin density's size, which is 0.49 μB per atom, changes by −0.19% when squeezed and by +0.18% when stretched, so d ln m/d ln V is 0.09.", "A small strain leads to a lower energy, so the structure may be unstable, and these results are for it with its symmetry kept."]}, "run_times": {"this_property": ["r²SCAN+U relaxation in a fixed cell, 5 runs (20 atoms, 150 k-points, spin-polarised): from 9 s (1 step) to 18 s (3 steps) on 16 vCPUs (AMD EPYC), summing to 67 s.", "r²SCAN+U single point with band energies, 3 runs (20 atoms, 150 k-points, spin-polarised): from 10 s (bands at 15 k-points) to 13 s (bands at 26 k-points) on 16 vCPUs (AMD EPYC), summing to 33 s.", "Together these used 27 vCPU-minutes."]}}